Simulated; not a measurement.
{"formula": "AlSiP3", "space_group": "Pnma", "property": "quasiparticle band gap", "method": {"name": "G₀W₀ from r²SCAN, without phonons or spin–orbit coupling", "program": "dft", "known_error": "In our tests on 44 semiconductors without heavy atoms, none an oxide, G₀W₀ from r²SCAN missed the measured band gap by 0.15 eV on average, and was more often too wide."}, "notes": ["The DFT code gives the quasiparticle levels, and our own scripts extrapolate them in plane waves and k-points and interpolate them onto a denser mesh of k-points.", "Coordinates of k are in the reciprocal axes of the conventional cell."], "caution": "Some of these results are doubtful; see the notes after them.", "structure": {"cell": {"a": 5.886, "b": 9.886, "c": 6.114}, "sites": [["Al", "4a", 0, 0, 0], ["Si", "4c", 0.0001, 0.25, 0.4378], ["P", "4c", 0.1136, 0.25, 0.0878], ["P", "8d", 0.1101, 0.0588, 0.6068]], "relaxed_in": "r²SCAN", "starting_structure": "a measured one from the Crystallography Open Database"}, "values": {"band_gap_eV": 1.0, "gap_type": "indirect", "valence_top_at": "zone-boundary point k = (0, 0.5, 0)", "conduction_bottom_at": "zone-boundary point k = (0.5, 0, 0.5)", "least_direct_gap_eV": 1.99, "least_direct_gap_at": "near k = (0, 0.23, 0)", "numerical_error_eV": 0.06, "quasiparticle_weight_at_valence_top": 0.77, "quasiparticle_weight_at_conduction_bottom": 0.79, "gap_between_the_same_states_in_r²SCAN_eV": 0.52, "gap_between_the_same_states_with_bare_exchange_eV": 5.4}, "ground_state": {"method": "r²SCAN", "program": "dft", "energy_above_hull_meV_per_atom": 12, "band_gap_eV": 0.52, "magnetic_order": "none"}, "notes_on_the_results": {"notes": ["Those differ slightly, which adds to the error of any difference between the runs, and can by itself fail a check.", "On 32 k-points, with the screening and the empty bands cut off at 100 eV, G₀W₀'s gap is an unconverged 0.89 eV. Extrapolating the mesh, from 18 and 32 points, changes that by 0.00 eV. Extrapolating the basis, by runs with harder PAW files and cutoffs of up to 260 eV on a coarser mesh, and by a remainder that is fitted to higher cutoffs in small cells, changes it by +0.11 eV. The numerical error is about ±0.06 eV, mostly from the basis."]}, "run_times": {"this_property": ["G₀W₀@r²SCAN quasiparticle energies with their ground state, 2 runs (20 atoms, 852 bands, 100 eV screening cutoff): 15 s (2 k-points) and 61 s (18 k-points) on 4 vCPUs (AMD EPYC).", "G₀W₀@r²SCAN quasiparticle energies with their ground state (20 atoms, 32 k-points, 852 bands, 100 eV screening cutoff): 31 s on 16 vCPUs (AMD EPYC).", "G₀W₀@r²SCAN quasiparticle energies with their ground state (20 atoms, 2 k-points, 929 bands, 105 eV screening cutoff): 3.1 min on 4 vCPUs (AMD EPYC).", "G₀W₀@r²SCAN quasiparticle energies with their ground state, 2 runs (20 atoms, 2 k-points): 2.5 min (1,772 bands, 165 eV screening cutoff) and 11 min (3,447 bands, 260 eV screening cutoff) on 16 vCPUs (AMD EPYC).", "r²SCAN single point with band energies (20 atoms, 72 k-points, bands at 12 k-points): 16 s on 4 vCPUs (AMD EPYC).", "Together these used 4.0 vCPU-hours."]}}